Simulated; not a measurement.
{"formula": "RbPb2YF8", "space_group": "Pmmm", "property": "refractive index and optical absorption", "method": {"name": "r²SCAN with spin–orbit coupling, by independent particles, with the shift that would give HSE06's gap without the coupling, and without excitons, local fields or phonons", "program": "dft", "known_error": "In our tests it missed 15 measured gaps of compounds of Tl, Pb or Bi by 0.4 eV on average, mostly too low, and eight refractive indices were 4% too high."}, "notes": ["Each transition is smeared by 0.1 eV, which limits how well an onset is placed.", "In our tests on five halides of Tl or Pb, HSE06's gap with the coupling was 0.4 to 1.0 eV narrower than the measured one.", "The remaining notes are on the crystal's structure and ground state.", "The gap of a halide in r²SCAN is typically 25 to 35% too narrow, by our tests.", "With spin–orbit coupling a gap in r²SCAN is usually too narrow, so it needn't be nearer the real one than the gap without."], "values": {"refractive_index_at_long_wavelengths": 1.67, "electronic_permittivity": 2.79, "refractive_index_at_589_nm": 1.69, "refractive_index_at_589_nm_by_polarisation": {"along a": 1.68, "along b": 1.69, "along c": 1.7}, "birefringence_at_long_wavelengths": 0.019, "birefringence_at_589_nm": 0.02, "abbe_number": 40, "onset_of_direct_absorption_at_1_per_μm_eV": 5.74, "onset_above_band_gap_eV": 0.42, "onset_of_direct_absorption_at_10_per_μm_eV": 5.89, "direct_absorption_at_589_nm_per_μm": 0, "efficiency_of_an_ideal_solar_cell_0.5_μm_thick_by_direct_absorption_percent": 0.0}, "structure": {"cell": {"a": 4.085, "b": 6.031, "c": 8.227}, "sites": [["Rb", "1a", 0, 0, 0], ["Pb", "2t", 0.5, 0.5, 0.2467], ["Y", "1c", 0, 0, 0.5], ["F", "2o", 0.5, 0.2878, 0], ["F", "2p", 0.5, 0.2025, 0.5], ["F", "4u", 0, 0.2428, 0.2913]], "relaxed_in": "r²SCAN", "starting_structure": "a calculated one from the Alexandria database"}, "ground_state": {"method": "r²SCAN", "program": "dft", "energy_above_hull_meV_per_atom": 38, "magnetic_order": "none"}, "notes_on_the_results": {"notes": ["Every transition is moved up by 0.91 eV, which without the coupling would make the least direct gap 5.90 eV, as in HSE06. The coupling narrows r²SCAN's least direct gap by 0.37 eV, to 4.62 eV, which the shift makes 5.54 eV. It narrows r²SCAN's band gap by 0.37 eV, and the same change turns the 5.69 eV in HSE06 into 5.32 eV.", "The polarisations' onsets lie close together: their spread, from where one reaches 1 per μm to where all do, is 0.07 eV.", "Up to 13 eV, the mean ε₂, smoothed by 0.1 eV, has peaks of 3.1 at 6.3 eV, 3.5 at 7.8 eV and 2.4 at 10.0 eV.", "Without the coupling, by the same functional and shift, absorption would reach 1 per μm at 6.17 eV, which is 0.48 eV above its band gap of 5.69 eV; the spread between polarisations would be 0.27 eV; the index at 589 nm would be 1.67; the Abbe number would be 45.6; a film's efficiency would be 0.0%."]}, "run_times": {"this_property": ["r²SCAN single point (12 atoms, 48 k-points): 10 s on 4 vCPUs (Intel Xeon).", "HSE06 single point with band energies (12 atoms, 45 k-points, bands at 8 k-points): 17 s on 16 vCPUs (Intel Xeon).", "r²SCAN+SOC single point with band energies (12 atoms, 48 k-points, with a search for the band edges over many further k-points): 9 s on 16 vCPUs (AMD EPYC).", "r²SCAN+SOC single point with independent-particle optics (12 atoms, 105 k-points, 6,720-point k-mesh for the optics, 198 bands): 14 min on 16 vCPUs (AMD EPYC).", "r²SCAN single point with independent-particle optics (12 atoms, 105 k-points, 6,720-point k-mesh for the optics, 99 bands): 1.9 min on 16 vCPUs (Intel Xeon).", "r²SCAN single point with independent-particle optics (12 atoms, 90 k-points, 45-point k-mesh for the optics, 99 bands, k·p interpolation between the k-points): 51 s on 4 vCPUs (Intel Xeon).", "Together these used 4.3 vCPU-hours."]}}